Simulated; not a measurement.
{"formula": "TmAuSn", "space_group": "F-43m", "property": "refractive index and optical absorption", "method": {"name": "r²SCAN by independent particles, moved to HSE06's gap, without excitons, local fields, phonons or spin–orbit coupling", "program": "our DFT code", "known_error": "In our test on PbTe, whose gap spin–orbit coupling nearly closes, this method falsely made it a solar cell of 28% efficiency."}, "notes": ["The 4f electrons of Tm are held in the core, so every transition from or to them is missing, and the real crystal can absorb light below these onsets.", "Spin–orbit coupling, which is left out, may lower the onsets.", "The onsets share the error of HSE06's gap. In our tests on six semiconductors with 4f electrons in the core, HSE06's gap was narrower than the measured one, mostly an edge of absorption, by 0.35 eV on average and by up to 0.6.", "The remaining notes are on the crystal's structure and ground state.", "Tm is calculated as trivalent, with its 4f electrons held in the core, so their moment and levels are left out. Its PAW file is pslibrary's, regenerated with an added f projector that was set by agreement with VASP.", "In an intermetallic compound, boride, carbide or silicide of a transition metal, the gap in r²SCAN can be too wide as well as too narrow.", "With spin–orbit coupling a gap in r²SCAN is usually too narrow, so it needn't be nearer the real one than the gap without.", "The ground state's values with spin–orbit coupling are our DFT code's without it, plus the changes that VASP finds in r²SCAN, since our DFT code can't add it with our PAW files that hold 4f electrons in the core."], "caution": "Some of these results are doubtful; see the notes after them.", "structure": {"cell": {"a": 6.619}, "sites": [["Tm", "4a", 0, 0, 0], ["Au", "4c", 0.25, 0.25, 0.25], ["Sn", "4b", 0.5, 0.5, 0.5]], "relaxed_in": "r²SCAN", "starting_structure": "a measured one from the Crystallography Open Database"}, "values": {"refractive_index_at_long_wavelengths": 4.14, "electronic_permittivity": 17.2, "refractive_index_at_589_nm": 5.46, "abbe_number": null, "onset_of_direct_absorption_at_1_per_μm_eV": 1.49, "onset_above_band_gap_eV": 1.31, "onset_of_direct_absorption_at_10_per_μm_eV": 1.72, "direct_absorption_at_589_nm_per_μm": 47, "efficiency_of_an_ideal_solar_cell_0.5_μm_thick_by_direct_absorption_percent": 0.2}, "ground_state": {"method": "r²SCAN", "program": "our DFT code", "energy_above_hull_meV_per_atom": 0, "magnetic_order_without_4f_moments": "none"}, "notes_on_the_results": {"notes": ["Spin–orbit coupling takes much of r²SCAN's gap, so this spectrum, which lacks it, may be far from the real one.", "Every transition is moved up by 0.36 eV, which makes the least direct gap 1.47 eV, as in HSE06. The band gap in HSE06 is 0.18 eV, and without phonons nothing is absorbed between the two.", "The transition across r²SCAN's least direct gap, at Γ, is allowed: its Kane energy 2|p|²/m is 10.69 eV, as a mean over polarisations. That is summed over the 3 transitions within about 0.03 eV of the lowest.", "Up to 8 eV, the mean ε₂, smoothed, has peaks of 26 at 2.4 eV, 18 at 4.5 eV and 10 at 5.6 eV.", "Light of 589 nm lies above the direct gap, so the index there is the real part of a complex one, which we haven't tested and which can change fast with the wavelength. The index doesn't rise from 656 nm to 486, where it is 6.12 and 4.48, so it has no Abbe number.", "Sunlight (AM1.5G) offers 69.0 mA/cm² above the band gap of 0.18 eV, of which a film 500 nm thick on a mirror, with no reflection at its front, absorbs 29.3 by direct transitions. With only the radiative loss of a perfect absorber with that gap, a film's efficiency would be 0.2%. With so indirect a gap a real film also absorbs with a phonon's help, as silicon does, and could be far more efficient."]}, "run_times": {"this_property": ["Our DFT code, HSE06 single point (3 atoms, 6×6×6 k-mesh): 10 s on 16 vCPUs (AMD EPYC).", "Our DFT code, r²SCAN single point with independent-particle optics, 2 runs (3 atoms, 432 k-points): 5 s (1 k-point for the optics, 11 empty bands) and 13 s (20 empty bands) on 4 vCPUs (AMD EPYC).", "Together these used 3.9 vCPU-minutes."]}}